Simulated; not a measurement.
{"formula": "Li2CdGeS4", "space_group": "Pmn2_1", "property": "an insulator's quasiparticle gap, as photoemission measures it", "method": {"name": "a repeat of G₀W₀, starting from the crystal as relaxed in r²SCAN", "program": "VASP 6.6.1", "settings": {"start": "r²SCAN"}, "as_run": ["G₀W₀ was repeated only on a coarser k-mesh and with the smaller bases, with no estimate of the repeat's own error. The corrections for finer meshes and for the largest basis are our DFT code's in both results, and are unchecked."], "by_quantity": ["band gap, least direct gap: G₀W₀ from r²SCAN"], "the_first_calculation_in_general": "One step of many-body perturbation theory corrects a starting functional's band edges for screened exchange and correlation. Excitons, phonons and spin–orbit coupling, which usually lower absorption edges, are left out. Started from r²SCAN it averaged 0.1 eV above 24 simple solids' measured gaps, and started from HSE06 0.3, scattering by 0.2. From r²SCAN, shallow filled d levels left gaps too narrow, by 1.4 eV in CuCl and 0.5 in ZnO, probably partly because our basis is incomplete. Our DFT code calculates the quasiparticle levels. Our own scripts extrapolate them in plane waves and k-points, interpolate the corrections onto the crystal's denser bands, and for heavy atoms may estimate spin–orbit coupling from its effect in r²SCAN."}, "notes": ["VASP repeated G₀W₀ from r²SCAN on the ground state's structure, with its own PAW files, on 2 k-points. VASP also repeated the runs that extrapolate the basis, up to a cutoff of 165 eV in the screening, on a coarse mesh. The corrections for finer meshes and higher cutoffs are our DFT code's."], "caution": "Some of these results are doubtful; see the notes after them.", "structure": {"cell": {"a": 7.775, "b": 6.856, "c": 6.403}, "sites": [["Li", "4b", 0.2462, 0.1703, 0], ["Cd", "2a", 0, 0.3513, 0.4987], ["Ge", "2a", 0, 0.6738, 1.001], ["S", "2a", 0, 0.365, 0.8981], ["S", "2a", 0, 0.6926, 0.3473], ["S", "4b", 0.2289, 0.8319, 0.8797]], "relaxed_in": "r²SCAN", "starting_structure": "a measured one from the Crystallography Open Database"}, "values": {"band_gap_by_G₀W₀_from_r²SCAN_in_eV": 4.13, "least_direct_gap_by_G₀W₀_from_r²SCAN_in_eV": 4.13, "excess_of_the_least_direct_gap_over_the_band_gap_by_G₀W₀_from_r²SCAN_in_eV": 0}, "notes_on_the_results": {"notes": ["Band gap by G₀W₀: 4.13 eV with VASP's runs in place of those of our DFT code, against 4.09 from our DFT code alone.", "G₀W₀ was repeated only on a coarser k-mesh and with the smaller bases, with no estimate of the repeat's own error. The corrections for finer meshes and for the largest basis are our DFT code's in both results, and are unchecked."]}, "run_times": {"this_calculation": ["VASP, G₀W₀@r²SCAN quasiparticle energies with their ground state, 2 runs (16 atoms, 2 k-points): 6.7 min (912 bands, 105 eV screening cutoff) and 6.8 min (848 bands, 100 eV screening cutoff) on 16 vCPUs (Intel Xeon).", "VASP, G₀W₀@r²SCAN quasiparticle energies with their ground state (16 atoms, 2 k-points, 1,740 bands, 165 eV screening cutoff): 9.0 min on 60 vCPUs (AMD EPYC).", "Together these used 13 vCPU-hours."]}}